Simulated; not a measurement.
{"formula": "Ba(AsF6)2", "space_group": "P1", "property": "point defect", "of": {"defect": "K on Ba's site"}, "method": {"name": "r²SCAN+rVV10 supercell at one k-point, searched from several starting structures in PBEsol, corrected for its size, and set against HSE06's band edges", "program": "VASP 6.6.1, with our DFT code for the band edges and the permittivity, and pydefect 0.10.1 for the correction", "known_error": "Twenty-four acceptors' levels were 0.26 eV from measured ones on average, and mostly too deep; formation energies were 0.5 eV off for Schottky and Frenkel pairs, nearly all in halides, and a like calculation of neutral oxygen vacancies was 0.8 eV off."}, "notes": ["Charges from +1 to −1 were calculated, in a supercell of 60 atoms whose images lie 9.8 Å apart. There, at one mean-value k-point, away from Γ, VASP relaxed eight defect structures with PBEsol, and then, with r²SCAN+rVV10, the best at each charge that the defect held. A relaxation stops, often at its first step in the second functional, once it is predicted to gain under 4 meV more in the first or 8 meV in the second, and that gain is counted. One that runs out of steps may have up to 50 meV left. The size correction (after Kumagai and Oba) uses a static permittivity of 3.8 to 4.9 by axis.", "Only the nearest neighbours are listed, so longer bonds may be left out.", "The remaining notes are on the crystal's structure and ground state.", "The gap of a halide in r²SCAN+rVV10 is typically 25 to 35% too narrow, by our tests."], "caution": "Some of these results are doubtful; see the notes after them.", "structure": {"cell": {"a": 4.907, "b": 5.307, "c": 9.556, "alpha": 76.6, "beta": 74.54, "gamma": 62.52}, "sites": [["Ba", "1a", 0, 0, 0], ["As", "1a", 0.4859, 0.5433, 0.2646], ["As", "1a", 0.9002, 0.6747, 0.7371], ["F", "1a", 0.0508, 0.512, 0.9065], ["F", "1a", 0.1001, 0.8836, 0.7138], ["F", "1a", 0.0845, 0.7476, 0.2861], ["F", "1a", 0.2105, 0.407, 0.652], ["F", "1a", 0.4546, 0.4612, 0.0965], ["F", "1a", 0.4509, 0.2412, 0.3538], ["F", "1a", 0.5191, 0.8523, 0.1496], ["F", "1a", 0.5228, 0.6446, 0.4104], ["F", "1a", 0.5892, 0.9331, 0.8489], ["F", "1a", 0.6913, 0.4653, 0.7942], ["F", "1a", 0.7356, 0.8453, 0.5885], ["F", "1a", 0.8889, 0.3548, 0.2093]], "relaxed_in": "r²SCAN+rVV10", "starting_structure": "a guess, made by putting other elements into another crystal's structure, and relaxing or resizing it with learned potentials"}, "values": {"stable_charges": null, "transition_levels": null, "formation_energy_with_fermi_level_at_valence_band_top_eV": null, "formation_energy_with_fermi_level_in_mid_gap_eV": null}, "ground_state": {"method": "r²SCAN+rVV10", "program": "our DFT code", "energy_above_hull_meV_per_atom": 0, "magnetic_order": "none"}, "notes_on_the_results": {"notes": ["The band edges are HSE06's, by our DFT code, 8.1 eV apart. Aligned by the mean electrostatic potential, HSE06's valence-band top lies 1.18 eV below r²SCAN+rVV10's, and its conduction-band bottom 0.56 eV above r²SCAN+rVV10's, whose gap is 6.32 eV with the supercell's settings. Unless it is said below, a deep level stays put while those edges move, so its depth changes by that edge's shift.", "The defect's levels aren't settled, since at a charge of +1 the whole cell rearranged. Started from the same rearrangement, the perfect supercell gains nothing that matters in PBEsol, so the rearrangement is the defect's own, and reaches too far for this cell.", "The study goes on without counting those runs of the defect, so none of the numbers below is settled. That leaves no calculated state at a charge of +1, though one there may be stable. It may lie far lower, so any formation energy below may be far too high, and any charge beyond those that were calculated is a guess. As the Fermi level rises through the gap, the defect's charge goes from 0 to −1. (0/−1) lies 2.79 eV above the valence-band top and 5.27 eV below the conduction-band bottom: its hole traps itself on a single F (one with 1 As neighbour). That comes from the closed shell's own orbital, counted from the band edge, which avoids the self-interaction that spreads such a carrier. This level moves with that edge, so HSE06's shift is no part of its depth.", "At a charge of −1, it has 12 F at 2.78 to 3.00 Å, where Ba had 12 F at 2.76 to 2.95 Å. At a charge of 0 the defect has the trapped hole. 89% of its orbital is on one F, with 8% on another F nearby. The first F's bond to As, of 1.71 Å, lengthens by 0.30 Å. Farther out, three F at 2.46 to 2.51 Å move most, by 0.47 to 0.51 Å.", "Formation energy, not settled: −0.53 eV with the Fermi level in mid-gap (0.71 eV at the valence-band top and −4.56 eV at the conduction-band bottom), under the conditions of growth that favour the defect most, with chemical potentials, counted from the elements at 0 K, of −6.93 eV for K and −12.45 eV for Ba, in equilibrium with F₂ gas at 1000 K and 1 bar, solid AsF₅ from the Materials Project and solid KAsF₆ from the Materials Project. Where the energy is below zero, the defect would form until it had moved the Fermi level.", "At a charge of 0 the defect can capture an electron from the conduction-band bottom, which frees 5.27 eV. Its luminescence isn't settled, since its levels aren't, so these numbers are only for information. The atoms then move, by 6.4 amu^½ Å in mass-weighted distance, and give 2.34 eV to phonons, so the emission peaks at 2.92 eV. Of that relaxation, 0.49 eV is the correction for the cell's size, mostly for the ions' polarisation beyond it. The motion and its forces are only those within the cell. By the forces that set off that motion, the phonons' mean energy is 47 meV, and so the Huang–Rhys factor is 50. That makes the band 0.78 eV wide at half its height in the cold, and 0.92 eV at 300 K. The two states' parabolas cross 0.91 eV up, which is the classical barrier to capture without light. Any error in HSE06's gap passes into these energies.", "At a charge of +1 at least one starting structure didn't settle, or rearranged the whole cell, and is left out.", "These further numbers aren't settled. A state at a charge of +1 isn't counted, since the whole cell rearranged. If it is counted, then by r²SCAN+rVV10's own states, at +1 and −1, without the trapped one, (+1/−1) lies 1.04 eV above the valence-band top."]}, "run_times": {"this_property": ["Our DFT code, r²SCAN single point (15 atoms, 60 k-points): 22 s on 4 vCPUs (AMD EPYC).", "Our DFT code, r²SCAN single point (15 atoms, 192 k-points): 12 s on 16 vCPUs (AMD EPYC).", "Our DFT code, r²SCAN single point with band energies, 2 runs (15 atoms, 60 k-points): 9 s (bands at 52 k-points) and 17 s (bands at 176 k-points) on 16 vCPUs (AMD EPYC).", "Our DFT code, HSE06 single point with band energies (15 atoms, 24 k-points, bands at 2 k-points): 84 s on 16 vCPUs (AMD EPYC).", "Our DFT code, r²SCAN single point with band energies (15 atoms, 96 k-points, bands at 4 k-points): 11 s on 16 vCPUs (AMD EPYC).", "Our DFT code, r²SCAN DFPT Γ-point phonons, permittivity and Born charges with their ground state (15 atoms, 60 k-points, further k-points of its own for the field's response): 45 s on 16 vCPUs (AMD EPYC).", "pydefect, finite-size charge corrections, 17 runs: 2 to 3 s each on 4 vCPUs, summing to 38 s.", "Its runs, timed or not, include those on the perfect crystal, and any on an element, but not those behind its hull of competing phases."]}}